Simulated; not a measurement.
{"property": "migration barrier of a dopant or an impurity", "host": "TiO2", "host_structure": "rutile", "guest": "As", "defect": "interstitial As", "charge": 5, "unpaired_electrons": 0, "choice_of_charge": "A rough first look in r²SCAN tried the charges +5, +3, +1 and −1, and set aside −1, for which it had no lowest form that held its carriers. This one was taken as the lowest of the rest over part of the gap. It needn't be the stable one at a given Fermi level.", "definition": "The highest point of the lowest path that was found on which the guest can travel without end in at least one direction, counted from the defect's lowest form (a form is a relaxed local minimum), at a fixed charge and spin. As for diffusion in equilibrium, the path needn't pass through that form, though a guest that starts there has to get out of it first. The guest may take a host atom's site while that atom stays beside it (within 3.3 Å for the lowest form, unless the path has a lower one, and about 4.5 Å on the way, or 0.3 Å more in the larger cell). It leaves out the energy to form the defect, and any trapping at others.", "method": "Plane-wave PAW DFT in our DFT code, on the host's r²SCAN lattice, with the supercell fixed and all atoms free. Forms were relaxed from many starts and joined by climbing-image elastic bands, in r²SCAN at 420 eV, in 72 sites with one mean-value k-point. The search then went on from its low forms and hops in 270 sites with one mean-value k-point. In all it took 92 relaxations and 65 bands in r²SCAN. r²SCAN's barrier is from single points on the deciding structures, at 520 eV with 2×2×2 k-points. HSE06's adds to each of those the change from r²SCAN to HSE06 in the 72-site cell, where both relaxed the forms and the bands. HSE06 had no search of its own. The barrier has no spin polarisation. Single points at 420 eV, with the searches' k-points, then tested the lowest form and the highest saddle against r²SCAN's triplet and, if that lay under 2.5 eV above, against a start with opposite spins. Warnings about magnetism can come from those. A charged cell has a uniform background, and no correction, which would nearly cancel in a barrier. There is no zero-point, thermal, spin–orbit or added dispersion term.", "known_errors": "Against measured barriers of interstitials, r²SCAN missed 13 in covalent semiconductors, mostly silicon, by 0.11 eV on average (at worst 0.75 too low); 5 of H, Li and He in TiO₂, SnO₂ and In₂O₃ by 0.42 eV on average (at worst 1.15 too low); and 10 loosely measured ones, most in nitrides, by 0.43 eV on average (at worst 1.15 too low). HSE06 did about as well. None was of a halogen or in HfO₂, ZrO₂ or Al₂O₃, and a measured barrier can include trapping or be along a harder direction. The search can miss a lower form or path. A second one, with other random starts and twice the effort, moved 3 of 97 barriers by over 0.1 eV. VASP, on the same structures, came within 0.02 eV of 18 r²SCAN barriers of closed-shell defects in hosts with a gap, on average, and 0.11 at worst.", "doubts": ["Some of these results are doubtful; see the notes after them."], "migration_barrier_eV": {"r2SCAN": 0.58, "HSE06": 0.59}, "r2SCAN_barrier_is_for_travel": "along [0 0 1]", "directions": {"about": "These are r²SCAN's as relaxed, and those by extent count from form A. Directions and planes are in the conventional cell, and stand for their equivalents, which together may span more dimensions than one path does. All but the lowest had a lighter search, and so are upper bounds.", "r2SCAN_barriers_by_extent_of_travel_eV": {"along [0 0 1]": 0.58, "in all three dimensions": 1.85}}, "path": {"about": "Structures and energies here are r²SCAN's as relaxed, before the final single points, and energies count from form A. A letter stands for all of a form's copies by symmetry, and a hop may be taken either way. Up to five of the lowest forms are listed, with those on the path. Other atoms than those named may lie well off their sites.", "forms": {"A": {"r2SCAN_energy_eV": 0.0, "is": "As between the sites. Nearest to the guest are 6 O at 1.76 to 1.87 Å."}, "B": {"r2SCAN_energy_eV": 0.71, "is": "As on a site of Ti, with a displaced Ti atom 3.0 Å from it. Nearest to the guest are 6 O at 1.78 to 2.00 Å."}, "C": {"r2SCAN_energy_eV": 0.75, "is": "As 0.3 Å from a site of Ti, with a displaced Ti atom 2.7 Å from it. Nearest to the guest are 5 O at 1.71 to 1.88 Å."}, "D": {"r2SCAN_energy_eV": 1.04, "is": "As between the sites, with a displaced Ti atom 3.1 Å from it. Nearest to the guest are 4 O at 1.67 to 1.71 Å."}, "E": {"r2SCAN_energy_eV": 1.72, "is": "As on a site of Ti, with a displaced Ti atom 3.2 Å from it. Nearest to the guest are 6 O at 1.74 to 1.91 Å."}}, "hops": [{"hop": 1, "between": ["A", "A"], "largest_moves": "As by 1.5 Å", "r2SCAN_energies_along_it_eV": [0.01, 0.35, 0.58, 0.58, 0.0], "is_the_highest": true}], "a_sequence_of_hops_that_repeats": [1], "at_the_highest_saddle": "Nearest to the guest are 4 O at 1.70 Å."}, "r2SCAN_as_relaxed_by_sites_in_the_supercell_eV": {"72": 0.68, "270": 0.58, "72, for the larger cell's form and saddle": 0.76}, "structures": {"about": "The cells are the host's r²SCAN ones. The atoms are those within 4.5 Å of the guest, in Å from it, as r²SCAN relaxed them. The saddle needn't lie beside the lowest form.", "space_group": "P4_2/mnm (136)", "conventional_cell_ang": [[4.597, 0.0, 0.0], [0.0, 4.597, 0.0], [0.0, 0.0, 2.953]], "supercell_ang": [[13.791, 0.0, 0.0], [0.0, 13.791, 0.0], [0.0, 0.0, 14.767]], "lowest_form": ["As 0.00 0.00 0.00", "O 0.97 1.47 0.00", "O -0.97 -1.47 0.00", "O -1.17 0.73 1.26", "O -1.17 0.73 -1.26", "O 1.17 -0.73 1.26", "O 1.17 -0.73 -1.26", "Ti 2.71 0.03 0.00", "Ti -2.71 -0.03 0.00", "Ti 0.01 -2.55 -1.55", "Ti -0.01 2.55 -1.55", "Ti 0.01 -2.55 1.55", "Ti -0.01 2.55 1.55", "O -0.92 3.22 0.00", "O 0.92 -3.22 0.00", "O -0.89 -1.45 -2.93", "O 0.89 1.45 -2.93", "O 0.89 1.45 2.94", "O -0.89 -1.45 2.94", "O 3.24 0.89 -1.53", "O -3.24 -0.89 -1.53", "O 3.24 0.89 1.53", "O -3.24 -0.89 1.53", "Ti 2.26 0.09 -3.02", "Ti -2.26 -0.09 3.02", "Ti -2.26 -0.09 -3.02", "Ti 2.26 0.09 3.02", "O 3.72 -1.44 0.00", "O -3.72 1.44 0.00", "O -1.40 -3.74 -1.47", "O 1.40 3.74 -1.47", "O -1.40 -3.74 1.47", "O 1.40 3.74 1.47", "O -0.95 3.19 -2.97", "O 0.95 -3.19 -2.97", "O -0.95 3.19 2.97", "O 0.95 -3.19 2.97"], "highest_saddle": ["As 0.00 0.00 0.00", "O -0.88 1.29 -0.67", "O 0.87 -1.29 -0.67", "O 1.27 0.86 0.73", "O -1.27 -0.86 0.73", "O 1.44 0.87 -2.09", "O -1.44 -0.87 -2.09", "O -0.88 1.45 2.19", "O 0.88 -1.45 2.19", "Ti 2.71 -0.02 -0.80", "Ti -2.71 0.02 -0.80", "Ti -0.02 -2.70 0.89", "Ti 0.02 2.70 0.89", "Ti 0.09 2.44 -2.27", "Ti -0.09 -2.44 -2.27", "Ti -2.42 0.10 2.36", "Ti 2.42 -0.10 2.36", "O 0.90 3.20 -0.70", "O -0.90 -3.20 -0.70", "O 3.20 -0.90 0.78", "O -3.20 0.90 0.78", "O -0.85 1.39 -3.62", "O 0.85 -1.39 -3.62", "O -1.38 -0.85 3.71", "O 1.38 0.85 3.71", "O -3.25 0.92 -2.25", "O 3.25 -0.92 -2.25", "O 3.76 1.43 -0.69", "O -3.76 -1.43 -0.69", "O -1.42 3.76 0.78", "O 1.42 -3.76 0.78", "O 0.93 3.24 2.34", "O -0.93 -3.24 2.33", "Ti -2.17 -0.04 -3.65", "Ti 2.17 0.04 -3.65", "Ti -0.04 2.18 3.74", "Ti 0.04 -2.18 3.74", "O -1.39 3.67 -2.15", "O 1.39 -3.68 -2.15"]}, "notes_on_the_results": {"doubts": ["The test that the top is a first-order saddle didn't settle."]}, "warnings_in_any_run_including_those_set_aside": {"cutoff_below_recommended": "The cutoff of 420 eV is below the recommended 500 eV.", "neb_end_point": "The first end point is at least 0.489 eV higher than another geometry on the same side of the energy maximum, so the barrier from this end point is underestimated.", "lost_moment": "An atom or the cell lost its initial magnetic moment.", "no_starting_moments": "The calculation may have missed a lower-energy magnetic state."}, "run_times": ["a first look at one charge, with several r²SCAN relaxations side by side, in our DFT code (73 atoms): 132 s on 16 vCPUs (AMD EPYC).", "a stretch of the search, which is many r²SCAN relaxations and elastic bands, in our DFT code, 4 runs (73 to 271 atoms): 4,148 to 8,449 s each on 16 vCPUs (AMD EPYC).", "r²SCAN single point, in our DFT code, 2 runs (73 atoms): 11 to 20 s each on 16 vCPUs (AMD EPYC).", "r²SCAN single point, at the higher cutoff and on the finer mesh, in our DFT code, 2 runs (271 atoms): 311 to 334 s each on 16 vCPUs (AMD EPYC).", "relaxations in r²SCAN and then in HSE06, in our DFT code (73 atoms): 52 s on 16 vCPUs (AMD EPYC).", "elastic bands in r²SCAN and then in HSE06, with their ends' relaxations, in our DFT code (73 atoms): 287 s on 16 vCPUs (AMD EPYC).", "HSE06 single point, in our DFT code (73 atoms): 41 s on 16 vCPUs (AMD EPYC).", "r²SCAN single points that test a closed shell against spin-polarised states, in our DFT code, 3 runs (73 to 271 atoms): 43 to 679 s each on 16 vCPUs (AMD EPYC)."]}